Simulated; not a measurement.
{"material": "Cu(111) on Ta₃N₅(110) (pseudobrookite structure)", "family": "metal films on covalent crystals", "design": {"metal": "Cu(111)", "substrate": "Ta3N5(110)"}, "interface": "Cu(111) on Ta₃N₅(110) (pseudobrookite structure)", "metal_structure": "fcc", "model": "A clean film on a clean face, at 0 K. It is strained to a common cell with at least six of its atoms to a layer, and never to a smaller one or a multiple of that, even where the two lattices match, so it usually meets the face at many different sites. The work of adhesion is the work to part them, or twice the metal's surface energy if that is less. The contact angle follows from it by the Young–Dupré equation.", "method": "r²SCAN+rVV10 with PAW at 450 eV, in the DFT code. The learned potential PET-MAD searched for the face's reconstruction and the film's placing, and DFT relaxed the lowest that it found, with the ceramic's lower half held and the film's outer layers rigid. There is no dipole correction. Each material's crystal and surface energy, and an insulator's band edges, were calculated once beforehand, and aren't among this design's timed runs.", "check_against_measurements": {"summary": "This method failed its check. The work of adhesion was compared with published wetting, mostly read at second hand. Nearly all is of liquid drops, whose works were divided by 0.78, the median ratio of the liquids' measured tensions to the calculated surface energies. On 27 pairs, changes were 0.65 J/m² off, where 0.45 was allowed and predicting none gives 0.61, and the values were 0.7 J/m² too high on average, perhaps because the measured faces were oxidised. Changes of metal on one crystal were 0.44 off, against 0.70, and changes of crystal 0.92, against 0.36. The angle was not scored, and the height and the barrier are unchecked. Only six of the listed crystals were compared, and no film of Sb, Bi or a compound.", "properties": {}}, "warnings": ["A barrier below about 1 eV may be no barrier at all, since r²SCAN's Fermi level stops near its own conduction edge, which lies up to 0.8 eV below HSE06's."], "work_of_adhesion_J_per_m2": 1.45, "work_to_part_J_per_m2": 1.45, "work_to_part_before_sides_relax_J_per_m2": 1.86, "work_to_part_by_PET_MAD_J_per_m2": 1.09, "given_back_as_sides_relax_J_per_m2": {"film": 0.1, "ceramic": 0.31}, "contact_angle_degrees": 102, "metal_surface_energy_J_per_m2": 1.85, "ceramic_surface_energy_mean_of_both_faces_J_per_m2": 1.48, "first_layer_above_highest_ceramic_atom_angstrom": 1.73, "first_layer_to_nearest_ceramic_atom": {"Cu–N": {"least_angstrom": 1.98, "mean_angstrom": 2.53, "film_atoms": 21, "film_atoms_near_the_least": 9, "near_means_within_angstrom": 0.35}, "Cu–Ta": {"least_angstrom": 2.65, "mean_angstrom": 3.01, "film_atoms": 21, "film_atoms_near_the_least": 12, "near_means_within_angstrom": 0.35}}, "in_the_top_angstrom_of_a_cell_of_the_bare_face": "5 N and 3 Ta", "area_angstrom2": 112.4, "film_principal_strains": [0.0277, -0.0511], "angle_as_laid_between_film_shortest_in_plane_bond_and_face_shortest_repeat_degrees": 11.8, "k_mesh": [3, 3, 1], "electron_barrier_with_HSE06_edges_eV": 0.35, "ceramic_HSE06_gap_on_its_mesh_eV": 2.29, "barrier_range_over_the_middle_atoms_eV": 0.12, "barrier_definition": "The bulk's HSE06 conduction edge, lined up on the electrostatic potential at the slab's middle atoms, less the slab's r²SCAN+rVV10 Fermi level. The range is the span of those atoms' line-ups. That span is between single sites of a thin, relaxed slab, and isn't the mean's error. In 173 test designs the innermost atoms alone moved the mean by at most about 0.25 eV.", "bulk_HSE06_and_r2SCAN_edges_seconds_on_16_CPUs": 50, "crystals": ["Ta₃N₅ is indexed in Cmcm, with a = 3.869 Å, b = 10.242 Å, c = 10.269 Å, as DFT relaxed it. It started from the Crystallography Open Database's entry 1005006, which PET-MAD relaxed first."], "structure_relaxed_by_PET_MAD": {"cell_angstrom": [[0.0, -10.948, 0.0], [10.269, -5.474, 0.0], [0.0, 0.0, 28.501]], "elements": ["N", "N", "N", "N", "N", "N", "Ta", "Ta", "Ta", "Ta", "Ta", "Ta", "N", "N", "N", "N", "N", "N", "N", "N", "Ta", "Ta", "Ta", "Ta", "Ta", "Ta", "N", "N", "N", "N", "N", "N", "N", "N", "N", "N", "N", "N", "Ta", "Ta", "Ta", "Ta", "Ta", "Ta", "N", "N", "N", "N", "N", "N", "N", "N", "Ta", "Ta", "Ta", "Ta", "Ta", "Ta", "N", "N", "N", "N", "N", "N", "N", "N", "N", "N", "N", "N", "Ta", "Ta", "Ta", "Ta", "Ta", "Ta", "N", "N", "N", "N", "N", "N", "N", "N", "Ta", "Ta", "Ta", "Ta", "Ta", "Ta", "N", "N", "N", "N", "N", "N", "Cu", "Cu", "Cu", "Cu", "Cu", "Cu", "Cu", "Cu", "Cu", "Cu", "Cu", "Cu", "Cu", "Cu", "Cu", "Cu", "Cu", "Cu", "Cu", "Cu", "Cu", "Cu", "Cu", "Cu", "Cu", "Cu", "Cu", "Cu", "Cu", "Cu", "Cu", "Cu", "Cu", "Cu", "Cu", "Cu", "Cu", "Cu", "Cu", "Cu", "Cu", "Cu", "Cu", "Cu", "Cu", "Cu", "Cu", "Cu", "Cu", "Cu", "Cu", "Cu", "Cu", "Cu", "Cu", "Cu", "Cu", "Cu", "Cu", "Cu", "Cu", "Cu", "Cu", "Cu", "Cu", "Cu", "Cu", "Cu", "Cu", "Cu", "Cu", "Cu", "Cu", "Cu", "Cu", "Cu", "Cu", "Cu", "Cu", "Cu", "Cu", "Cu", "Cu", "Cu"], "positions_angstrom": [[9.493, -10.912, 5.5], [9.493, -5.438, 5.5], [5.909, -10.912, 5.501], [5.909, -5.437, 5.501], [2.567, -6.123, 5.829], [2.567, -11.597, 5.829], [7.702, -6.27, 6.057], [7.702, -11.744, 6.057], [4.515, -6.806, 6.212], [4.515, -12.28, 6.212], [0.618, -6.806, 6.213], [0.618, -1.332, 6.213], [9.014, -7.831, 6.431], [9.014, -13.305, 6.431], [6.388, -7.834, 6.414], [6.388, -13.308, 6.414], [1.207, -8.743, 6.679], [1.207, -3.269, 6.679], [3.927, -8.741, 6.684], [3.927, -3.267, 6.684], [5.742, -9.497, 7.017], [5.742, -4.023, 7.017], [9.66, -9.499, 7.02], [9.66, -14.973, 7.02], [2.567, -10.09, 7.236], [2.567, -4.616, 7.236], [7.701, -10.597, 7.558], [7.701, -5.123, 7.558], [0.718, -5.792, 7.774], [0.718, -11.266, 7.774], [4.414, -5.794, 7.775], [4.414, -11.268, 7.775], [9.506, -9.363, 9.109], [9.506, -14.838, 9.109], [5.898, -9.363, 9.109], [5.898, -3.889, 9.109], [2.567, -10.056, 9.326], [2.567, -4.581, 9.326], [7.701, -10.419, 9.588], [7.701, -4.945, 9.588], [4.518, -5.569, 9.769], [4.518, -11.044, 9.769], [0.617, -5.569, 9.769], [0.617, -11.044, 9.769], [9.046, -6.397, 10.082], [9.046, -11.871, 10.082], [6.357, -6.397, 10.082], [6.357, -11.871, 10.082], [1.225, -7.3, 10.397], [1.22, -1.825, 10.412], [3.915, -7.305, 10.388], [3.913, -12.785, 10.399], [5.756, -8.138, 10.672], [5.746, -13.61, 10.668], [9.651, -8.139, 10.673], [9.66, -13.612, 10.667], [2.575, -8.759, 10.874], [2.567, -3.295, 10.887], [7.699, -9.121, 11.161], [7.705, -14.576, 11.145], [0.779, -9.8, 11.379], [0.762, -4.308, 11.376], [4.373, -9.788, 11.372], [4.346, -4.349, 11.403], [9.5, -7.916, 12.752], [9.542, -13.425, 12.736], [5.887, -7.91, 12.745], [5.86, -13.421, 12.741], [2.581, -8.586, 12.96], [2.578, -3.143, 12.994], [7.696, -9.048, 13.222], [7.71, -14.5, 13.193], [4.513, -9.644, 13.423], [4.533, -4.167, 13.442], [0.613, -9.651, 13.412], [0.62, -4.169, 13.419], [9.07, -10.444, 13.762], [9.06, -4.955, 13.782], [6.348, -10.431, 13.762], [6.355, -5.003, 13.657], [1.242, -5.917, 13.896], [1.214, -11.373, 14.009], [3.931, -5.789, 14.32], [3.902, -11.377, 13.952], [5.805, -6.807, 14.322], [5.782, -12.287, 14.3], [9.644, -6.812, 14.316], [9.663, -12.285, 14.299], [2.562, -7.351, 14.452], [2.573, -1.863, 14.456], [7.684, -7.602, 14.771], [7.712, -13.01, 14.629], [0.824, -8.328, 15.025], [0.746, -2.872, 15.031], [4.376, -8.346, 15.018], [4.416, -2.819, 15.066], [8.232, -15.154, 16.807], [7.752, -12.801, 16.615], [7.261, -10.454, 16.79], [6.873, -8.062, 16.67], [6.299, -16.672, 16.908], [5.747, -14.338, 16.661], [10.686, -15.947, 16.793], [10.208, -13.566, 16.796], [9.693, -11.219, 16.908], [9.218, -8.887, 16.788], [8.755, -17.45, 16.908], [13.146, -16.71, 16.905], [12.597, -14.343, 16.846], [12.154, -11.937, 16.997], [11.63, -9.658, 16.609], [11.195, -18.27, 16.823], [5.334, -11.958, 16.983], [4.805, -9.672, 16.606], [14.633, -12.831, 16.846], [14.104, -21.493, 16.412], [13.672, -19.09, 16.864], [7.679, -16.486, 18.936], [7.135, -14.159, 18.768], [6.75, -11.811, 18.905], [6.185, -9.456, 18.772], [5.745, -7.124, 18.88], [5.168, -15.709, 18.804], [10.148, -17.297, 18.901], [9.628, -14.944, 18.86], [9.111, -12.623, 18.838], [8.639, -10.229, 18.882], [8.153, -7.905, 18.879], [12.583, -18.105, 18.891], [12.07, -15.728, 18.889], [11.575, -13.382, 18.927], [11.076, -11.02, 18.932], [10.61, -19.647, 18.87], [4.748, -13.382, 18.935], [14.53, -16.487, 18.922], [14.03, -14.179, 18.869], [13.595, -11.832, 18.896], [13.027, -20.475, 18.754], [7.118, -17.874, 20.946], [6.629, -15.528, 20.946], [6.14, -13.182, 20.946], [5.651, -10.836, 20.946], [5.162, -8.49, 20.946], [4.673, -6.144, 20.946], [9.564, -18.656, 20.946], [9.074, -16.31, 20.946], [8.585, -13.964, 20.946], [8.096, -11.618, 20.946], [7.607, -9.272, 20.946], [12.008, -19.438, 20.946], [11.52, -17.092, 20.946], [11.03, -14.746, 20.946], [10.542, -12.4, 20.946], [10.052, -10.054, 20.946], [14.454, -20.22, 20.946], [13.964, -17.874, 20.946], [13.476, -15.528, 20.946], [12.986, -13.182, 20.946], [12.498, -10.836, 20.946], [8.096, -15.267, 23.001], [7.607, -12.921, 23.001], [7.118, -10.575, 23.001], [6.629, -8.229, 23.001], [6.14, -16.831, 23.001], [5.651, -14.485, 23.001], [10.542, -16.049, 23.001], [10.052, -13.703, 23.001], [9.564, -11.357, 23.001], [9.074, -9.011, 23.001], [8.586, -17.613, 23.001], [12.986, -16.831, 23.001], [12.498, -14.485, 23.001], [12.008, -12.139, 23.001], [11.52, -9.793, 23.001], [11.03, -18.395, 23.001], [5.162, -12.139, 23.001], [4.673, -9.793, 23.001], [14.454, -12.921, 23.001], [13.964, -21.524, 23.001], [13.476, -19.178, 23.001]]}, "structure_relaxed_by_DFT": {"cell_angstrom": [[0.0, -10.948, 0.0], [10.269, -5.474, 0.0], [0.0, 0.0, 28.501]], "elements": ["N", "N", "N", "N", "N", "N", "Ta", "Ta", "Ta", "Ta", "Ta", "Ta", "N", "N", "N", "N", "N", "N", "N", "N", "Ta", "Ta", "Ta", "Ta", "Ta", "Ta", "N", "N", "N", "N", "N", "N", "N", "N", "N", "N", "N", "N", "Ta", "Ta", "Ta", "Ta", "Ta", "Ta", "N", "N", "N", "N", "N", "N", "N", "N", "Ta", "Ta", "Ta", "Ta", "Ta", "Ta", "N", "N", "N", "N", "N", "N", "N", "N", "N", "N", "N", "N", "Ta", "Ta", "Ta", "Ta", "Ta", "Ta", "N", "N", "N", "N", "N", "N", "N", "N", "Ta", "Ta", "Ta", "Ta", "Ta", "Ta", "N", "N", "N", "N", "N", "N", "Cu", "Cu", "Cu", "Cu", "Cu", "Cu", "Cu", "Cu", "Cu", "Cu", "Cu", "Cu", "Cu", "Cu", "Cu", "Cu", "Cu", "Cu", "Cu", "Cu", "Cu", "Cu", "Cu", "Cu", "Cu", "Cu", "Cu", "Cu", "Cu", "Cu", "Cu", "Cu", "Cu", "Cu", "Cu", "Cu", "Cu", "Cu", "Cu", "Cu", "Cu", "Cu", "Cu", "Cu", "Cu", "Cu", "Cu", "Cu", "Cu", "Cu", "Cu", "Cu", "Cu", "Cu", "Cu", "Cu", "Cu", "Cu", "Cu", "Cu", "Cu", "Cu", "Cu", "Cu", "Cu", "Cu", "Cu", "Cu", "Cu", "Cu", "Cu", "Cu", "Cu", "Cu", "Cu", "Cu", "Cu", "Cu", "Cu", "Cu", "Cu", "Cu", "Cu", "Cu"], "positions_angstrom": [[9.493, -10.912, 5.5], [9.493, -5.438, 5.5], [5.909, -10.912, 5.501], [5.909, -5.437, 5.501], [2.567, -6.123, 5.829], [2.567, -11.597, 5.829], [7.702, -6.27, 6.057], [7.702, -11.744, 6.057], [4.515, -6.806, 6.212], [4.515, -12.28, 6.212], [0.618, -6.806, 6.213], [0.618, -1.332, 6.213], [9.014, -7.831, 6.431], [9.014, -13.305, 6.431], [6.388, -7.834, 6.414], [6.388, -13.308, 6.414], [1.207, -8.743, 6.679], [1.207, -3.269, 6.679], [3.927, -8.741, 6.684], [3.927, -3.267, 6.684], [5.742, -9.497, 7.017], [5.742, -4.023, 7.017], [9.66, -9.499, 7.02], [9.66, -14.973, 7.02], [2.567, -10.09, 7.236], [2.567, -4.616, 7.236], [7.701, -10.597, 7.558], [7.701, -5.123, 7.558], [0.718, -5.792, 7.774], [0.718, -11.266, 7.774], [4.414, -5.794, 7.775], [4.414, -11.268, 7.775], [9.506, -9.363, 9.109], [9.506, -14.838, 9.109], [5.898, -9.363, 9.109], [5.898, -3.889, 9.109], [2.567, -10.056, 9.326], [2.567, -4.581, 9.326], [7.701, -10.419, 9.588], [7.701, -4.945, 9.588], [4.518, -5.569, 9.769], [4.518, -11.044, 9.769], [0.617, -5.569, 9.769], [0.617, -11.044, 9.769], [9.046, -6.397, 10.082], [9.046, -11.871, 10.082], [6.357, -6.397, 10.082], [6.357, -11.871, 10.082], [1.23, -7.302, 10.383], [1.227, -1.826, 10.4], [3.911, -7.302, 10.388], [3.91, -12.781, 10.396], [5.75, -8.134, 10.696], [5.744, -13.607, 10.696], [9.658, -8.133, 10.7], [9.667, -13.604, 10.685], [2.578, -8.744, 10.898], [2.569, -3.276, 10.908], [7.701, -9.103, 11.132], [7.706, -14.559, 11.112], [0.775, -9.8, 11.354], [0.762, -4.312, 11.353], [4.378, -9.789, 11.346], [4.364, -4.343, 11.375], [9.519, -7.968, 12.746], [9.553, -13.465, 12.725], [5.877, -7.953, 12.737], [5.869, -13.458, 12.738], [2.579, -8.638, 12.951], [2.587, -3.192, 12.973], [7.706, -9.037, 13.203], [7.714, -14.508, 13.167], [4.531, -9.63, 13.401], [4.538, -4.164, 13.424], [0.611, -9.645, 13.384], [0.615, -4.168, 13.399], [9.065, -10.462, 13.774], [9.055, -4.98, 13.784], [6.364, -10.453, 13.768], [6.373, -5.028, 13.653], [1.249, -5.947, 13.847], [1.214, -11.405, 13.947], [3.934, -5.813, 14.267], [3.915, -11.4, 13.896], [5.81, -6.786, 14.32], [5.789, -12.26, 14.307], [9.659, -6.784, 14.32], [9.664, -12.267, 14.294], [2.558, -7.356, 14.452], [2.593, -1.865, 14.431], [7.687, -7.654, 14.732], [7.724, -13.077, 14.607], [0.823, -8.374, 15.001], [0.774, -2.92, 15.011], [4.371, -8.391, 14.998], [4.4, -2.871, 15.038], [8.217, -15.158, 16.801], [7.737, -12.798, 16.566], [7.257, -10.444, 16.776], [6.868, -8.054, 16.635], [6.291, -16.68, 16.893], [5.735, -14.348, 16.655], [10.667, -15.936, 16.802], [10.186, -13.567, 16.752], [9.679, -11.226, 16.891], [9.202, -8.896, 16.813], [8.772, -17.456, 16.877], [13.134, -16.704, 16.884], [12.578, -14.34, 16.834], [12.143, -11.95, 16.962], [11.606, -9.668, 16.596], [11.188, -18.258, 16.754], [5.35, -11.966, 16.955], [4.797, -9.684, 16.611], [14.62, -12.835, 16.771], [14.097, -21.479, 16.502], [13.654, -19.063, 16.834], [7.672, -16.497, 18.896], [7.127, -14.164, 18.754], [6.741, -11.822, 18.881], [6.183, -9.461, 18.764], [5.726, -7.137, 18.839], [5.169, -15.709, 18.803], [10.14, -17.309, 18.876], [9.62, -14.945, 18.844], [9.099, -12.631, 18.811], [8.628, -10.237, 18.869], [8.139, -7.904, 18.846], [12.566, -18.105, 18.858], [12.059, -15.723, 18.868], [11.556, -13.38, 18.898], [11.074, -11.019, 18.895], [10.608, -19.648, 18.833], [4.732, -13.38, 18.896], [14.523, -16.491, 18.885], [14.023, -14.182, 18.826], [13.587, -11.839, 18.856], [13.028, -20.468, 18.742], [7.099, -17.874, 20.91], [6.61, -15.528, 20.91], [6.121, -13.182, 20.91], [5.632, -10.836, 20.91], [5.143, -8.49, 20.91], [4.654, -6.144, 20.91], [9.544, -18.656, 20.91], [9.055, -16.31, 20.91], [8.566, -13.964, 20.91], [8.077, -11.618, 20.91], [7.588, -9.272, 20.91], [11.989, -19.438, 20.91], [11.5, -17.092, 20.91], [11.011, -14.746, 20.91], [10.522, -12.4, 20.91], [10.033, -10.054, 20.91], [14.434, -20.22, 20.91], [13.945, -17.874, 20.91], [13.456, -15.528, 20.91], [12.967, -13.182, 20.91], [12.478, -10.836, 20.91], [8.077, -15.267, 22.966], [7.588, -12.921, 22.966], [7.099, -10.575, 22.966], [6.61, -8.229, 22.966], [6.121, -16.832, 22.966], [5.632, -14.485, 22.966], [10.522, -16.049, 22.966], [10.033, -13.703, 22.966], [9.544, -11.357, 22.966], [9.055, -9.011, 22.966], [8.566, -17.614, 22.966], [12.967, -16.832, 22.966], [12.478, -14.485, 22.966], [11.989, -12.139, 22.966], [11.5, -9.793, 22.966], [11.011, -18.396, 22.966], [5.143, -12.139, 22.966], [4.654, -9.793, 22.966], [14.434, -12.921, 22.966], [13.945, -21.524, 22.966], [13.456, -19.178, 22.966]]}, "run_times": ["search of a film's placings with PET-MAD (180 atoms): 226 s on 16 vCPUs (AMD EPYC).", "r²SCAN+rVV10 relaxation of a slab, 5 runs (84 to 180 atoms): 129 to 1,087 s each on 16 vCPUs (AMD EPYC, Intel Xeon).", "r²SCAN+rVV10 levels of a slab (180 atoms): 260 s on 16 vCPUs (AMD EPYC)."]}